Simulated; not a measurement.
{"formula": "ZnMo2O7", "space_group": "P2_1", "property": "surface energy and band edges", "of": {"face": "(1 1 -1)", "terminations": ["O, with O at 0.29 Å, half a plane of O at 0.70 Å and Mo at 1.42 Å beneath it as cut", "O, with half a plane of O at 0.11 Å, O at 0.26 Å and Mo at 1.21 Å beneath it as cut"]}, "method": {"name": "r²SCAN on a slab", "program": "dft"}, "notes": ["The cut isn't flat, but goes round some atoms.", "The cut breaks 5.2 Zn–O (1.96 to 2.05 Å) and 1.0 Mo–O (2.39 Å) bonds per nm², for the two new faces together.", "The slab's two sides differ, so its energy and stress are their means, and any pair of numbers is in the order of the terminations.", "The slab is bare and stoichiometric. A learned potential (PET-OMat) chose its cut.", "The remaining notes are on the crystal's structure and ground state.", "In a wide-gap oxide of Ti, V, Nb, Ta, Mo or W, the gap in r²SCAN is typically 0 to 15% below the measured edge of absorption, by our tests."], "caution": "Some of these results are doubtful; see the notes after them.", "structure": {"cell": {"a": 5.303, "b": 8.843, "c": 7.757, "beta": 84.76}, "sites": [["Zn", "2a", 0.148, 0, 0.3988], ["Mo", "2a", 0.3249, 0.4749, 0.8893], ["Mo", "2a", 0.3853, 0.6155, 0.3385], ["O", "2a", 0.0248, 0.5058, 0.8195], ["O", "2a", 0.1965, 0.4894, 0.4658], ["O", "2a", 0.2543, 0.7882, 0.409], ["O", "2a", 0.3099, 0.0889, 0.5983], ["O", "2a", 0.4023, 0.2853, 0.8654], ["O", "2a", 0.3266, 0.5333, 0.1191], ["O", "2a", 0.4558, 0.0772, 0.244]], "relaxed_in": "r²SCAN", "starting_structure": "a calculated one from the Alexandria database", "slab": {"atoms": 100, "thickness_A": 18.9, "surface_cell": {"a": 9.79, "b": 10.31, "gamma": 108.4}}}, "values": {"mean_surface_energy_J_per_m2": null, "ionisation_energy_eV": null, "electron_affinity_eV": null}, "ground_state": {"method": "r²SCAN", "program": "dft", "energy_above_hull_meV_per_atom": 52, "magnetic_order": "none"}, "notes_on_the_results": {"notes": ["As cut, the slab has an electric field inside, from a polar cut or from charge that passes between its sides, and it wasn't relaxed. Another termination of this face needn't have one. Such a field tilts a slab's levels, and makes its energy depend on its thickness. So its figures are unreliable, and none is given as a value.", "The remaining notes are on the crystal's structure and ground state.", "The crystal's relaxation moved far from the starting structure."], "on_the_method": {"known_error": "None applies, since it gives no value."}}, "run_times": {"this_property": ["The learned potential PET-OMat, first guess at the structure, which DFT may not use (20 atoms): 18 s on 4 vCPUs (AMD EPYC).", "The learned potential PET-OMat, screening and relaxations of candidate slabs, 4 runs (at most 128 atoms): from 3.6 min (1 face) to 13 min (13 faces) on 16 vCPUs, summing to 26 min.", "r²SCAN relaxation in a fixed cell (60 atoms, 4 k-points, cell with vacuum, 12 steps): 60 s on 16 vCPUs (AMD EPYC).", "r²SCAN single point (60 atoms, 9 k-points, cell with vacuum): 26 s on 16 vCPUs (AMD EPYC).", "r²SCAN single point, 4 runs (20 atoms): from 11 s (36 k-points) to 32 s (42 k-points) on 4 vCPUs, summing to 92 s.", "r²SCAN single point, 2 runs (cell with vacuum): 2.4 min (60 atoms, 12 k-points) and 3.9 min (100 atoms, 6 k-points) on 4 vCPUs (Intel Xeon 6975P-C).", "r²SCAN single point, 3 runs (cell with vacuum): from 22 s (60 atoms, 4 k-points) to 73 s (100 atoms, 9 k-points) on 16 vCPUs (Intel Xeon), summing to 2.2 min.", "r²SCAN relaxation in a fixed cell, 2 runs (4 k-points, cell with vacuum): 53 s (60 atoms, 7 steps) and 71 s (100 atoms, 8 steps) on 16 vCPUs (Intel Xeon).", "r²SCAN single point with band energies (100 atoms, 9 k-points, bands at 16 k-points, cell with vacuum): 3.6 min on 16 vCPUs (Intel Xeon).", "r²SCAN single point with band energies, 2 runs (20 atoms, bands at 1 k-point): 8 s (20 k-points) and 9 s (24 k-points) on 4 vCPUs.", "HSE06 single point with band energies (20 atoms, 20 k-points, bands at 4 k-points): 42 s on 16 vCPUs (Intel Xeon).", "HSE06 single point (60 atoms, 4 k-points, cell with vacuum): 3.0 min on 16 vCPUs (Intel Xeon).", "Together these used 11 vCPU-hours.", "These runs were for 4 cuts of its faces together."]}}